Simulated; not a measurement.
{"formula": "K2SrZn3F12", "space_group": "R-3m", "property": "relaxed structure and formation energy", "method": {"name": "r²SCAN", "program": "dft", "known_error": "On oxides and halides in our tests, it missed measured formation enthalpies by 0.07 eV per atom and volumes by 1% on average. Its competing phases and elements may have used any of our builds. Put on one zero, their energies agreed within 0.13 meV per atom in nine of ten, but about one magnetic run in fifty ended in another state."}, "notes": ["A learned potential took the relaxation's first steps, and DFT finished it. No distortion of lower symmetry was looked for, except any that an order of spins or orbitals brings, so the crystal may be unstable against one.", "The hull is built from a list of measured and predicted phases of these elements, in the same method. Most of those were relaxed by a learned potential and then loosely by DFT, which in a few left the potential's cell as it was.", "The states at the Fermi level are averaged over about 0.1 eV.", "A label such as F1 counts that element's sites, in the structure's order.", "The formation energy is relative to bcc K, fcc Sr (ferromagnetic in r²SCAN, unlike the real metal; the moments lower that metal by about 8 meV per Sr atom), hcp Zn and F₂ molecules.", "Our list of phases has no other structure of this formula, so none was compared.", "Without a U, r²SCAN can turn an insulating oxide or halide with moments into a metal.", "r²SCAN can give a metal moments that are too large, or that the real one lacks, and can choose the wrong order."], "caution": "Some of these results are doubtful; see the notes after them.", "values": {"formation_energy_eV_per_atom": -2.696, "energy_above_hull_meV_per_atom": 35, "cohesive_energy_eV_per_atom": 3.72, "band_gap_eV": 0.0, "states_at_fermi_level_per_eV_per_atom": 0.22, "unenhanced_sommerfeld_coefficient_mJ_per_K2_per_mol_of_atoms": 0.51, "density_g_per_cm3": 3.76, "volume_Å3_per_atom": 14.49, "magnetic_order": "ferromagnetic", "kind_of_order_is_decided_in_this_method": false, "net_moment_μB_per_formula_unit": 2.0, "dimensions_of_bonding": 3, "is_polar": false, "nearest_neighbours_Å": {"Zn–F": 1.87, "Sr–F": 2.56, "K–F": 2.58}, "neighbours": {"K": "9 F (3 at 2.58, 3 at 3.03 and 3 at 3.44 Å) [6 more F at 3.74 Å]", "Sr": "12 F (6 at 2.56 and 6 at 2.84 Å) [distorted SrF₁₂ icosahedron]", "Zn": "6 F (2 at 1.87 and 4 at 1.98 Å) [ZnF₆ octahedron, angles 85 to 95°]", "F1": "2 Zn at 1.98 Å (140° apart), 1 Sr at 2.84 Å and 2 K at 3.03 and 3.44 Å", "F2": "1 Zn at 1.87 Å, 1 Sr at 2.56 Å and 1 K at 2.58 Å"}, "shortest_distances_of_other_pairs_Å": {"Sr–Zn": 3.46, "K–K": 3.59, "Zn–Zn": 3.73}, "lowest_mixture_of_other_formulas": [{"formula": "K3Zn5F15", "space_group": "P4/mbm", "share_of_atoms": 0.697, "formation_energy_eV_per_atom": -2.546, "structure_is_by_analogy": true}, {"formula": "SrF2", "space_group": "Fm-3m", "share_of_atoms": 0.167, "formation_energy_eV_per_atom": -4.24, "structure_is_from": "the Materials Project"}, {"formula": "K4Zn3F12", "space_group": "I4_1/amd", "share_of_atoms": 0.096, "formation_energy_eV_per_atom": -2.581, "structure_is_by_analogy": true}, {"formula": "F2", "space_group": "C2/c", "share_of_atoms": 0.04, "formation_energy_eV_per_atom": -0.048, "structure_is_from": "the Materials Project"}], "energy_above_that_mixture_meV_per_atom": 35}, "structure": {"cell": {"a": 7.468, "c": 16.203}, "sites": [["K", "6c", 0, 0, 0.3894], ["Sr", "3a", 0, 0, 0], ["Zn", "9d", 0.5, 0, 0.5], ["F", "18h", 0.1266, 0.8734, 0.1435], ["F", "18h", 0.1467, 0.8533, 0.7188]], "relaxed_in": "r²SCAN", "before_relaxation": {"source": "a calculated one from the Alexandria database", "space_group": "R-3m", "cell": {"a": 7.605, "c": 16.751}, "sites": [["K", "6c", 0, 0, 0.3847], ["Sr", "3a", 0, 0, 0], ["Zn", "9d", 0.5, 0, 0.5], ["F", "18h", 0.1272, 0.8728, 0.1456], ["F", "18h", 0.1502, 0.8498, 0.7189]]}}, "notes_on_the_results": {"notes": ["Through its 12 F, Sr shares faces with 6 Zn. Through its 6 F, Zn shares faces with 2 Sr, and corners with 4 Zn (Zn–F–Zn 140°). That count leaves out K.", "The magnetic order is undecided, since the lowest states are too close to rank with confidence.", "Its Fermi level lies about 0.3 eV below a gap of about 5.9 eV, with 2 holes between them for every 18 atoms."]}, "run_times": {"relaxation_and_ground_state": ["The learned potential PET-MAD, first guess at the structure, which DFT may not use (18 atoms): 14 s on 4 vCPUs (AMD EPYC).", "r²SCAN single point, 4 runs (18 atoms): from 14 s (98 k-points, light settings) to 24 s (128 k-points, spin-polarised, light settings) on 4 vCPUs (Intel Xeon), summing to 80 s.", "r²SCAN single point, 10 runs (spin-polarised): from 9 s (36 atoms, 49 k-points, light settings) to 61 s (72 atoms, 64 k-points, light settings) on 16 vCPUs (Intel Xeon), summing to 4.5 min.", "r²SCAN relaxation (18 atoms, 175 k-points, spin-polarised, 7 steps): 9 s on 16 vCPUs (AMD EPYC).", "r²SCAN single point with band energies, 2 runs (18 atoms, 400 k-points, spin-polarised): 18 s (bands at 13 k-points) and 52 s (bands at 88 k-points) on 16 vCPUs (Intel Xeon).", "Together these used 99 vCPU-minutes."]}}